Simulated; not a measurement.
{"formula": "C12H10N2O5", "space_group": "P-1", "property": "Bader charges", "method": {"name": "r²SCAN+rVV10, with Bader's analysis of the density", "program": "our DFT code", "known_error": "In our tests on over 100 crystals, our DFT code's and VASP's mean charges of an element differed by 0.01 e in the median, and by about 0.3 e at most, in perchlorates, where our DFT code's match a calculation with all the electrons."}, "notes": ["Sites are numbered by element in the order of the structure's list, and are given only where an element's atoms differ by 0.05 e or more.", "A Bader charge is not an oxidation state: in a salt it's usually smaller, and in an alloy it also counts how the atoms share the space.", "Our own script averages the atoms' charges, and gives any maximum of the density on a bond between two like atoms of a non-metal or metalloid to those atoms.", "The remaining notes are on the crystal's structure and ground state.", "In a crystal of molecules, the gap in r²SCAN+rVV10 was typically 35 to 45% narrower than by G₀W₀ in our tests."], "structure": {"cell": {"a": 6.189, "b": 6.811, "c": 13.619, "alpha": 97.66, "beta": 92.53, "gamma": 106.78}, "sites": [["C", "2i", 0.0423, 0.0429, 0.2205], ["C", "2i", 0.1142, 0.884, 0.1729], ["C", "2i", 0.1489, 0.9193, 0.82], ["C", "2i", 0.1869, 0.1994, 0.9525], ["C", "2i", 0.2294, 0.2621, 0.6052], ["C", "2i", 0.265, 0.0425, 0.9069], ["C", "2i", 0.2962, 0.3411, 0.048], ["C", "2i", 0.305, 0.6166, 0.4118], ["C", "2i", 0.3101, 0.2027, 0.5172], ["C", "2i", 0.3859, 0.5585, 0.3233], ["C", "2i", 0.3792, 0.3851, 0.6856], ["C", "2i", 0.4568, 0.7358, 0.4912], ["H", "2i", 0.0536, 0.6471, 0.058], ["H", "2i", 0.0495, 0.2177, 0.6137], ["H", "2i", 0.1359, 0.1339, 0.2883], ["H", "2i", 0.1259, 0.5663, 0.4212], ["H", "2i", 0.2084, 0.7959, 0.7836], ["H", "2i", 0.1949, 0.1111, 0.4548], ["H", "2i", 0.2596, 0.8423, 0.1997], ["H", "2i", 0.2709, 0.4698, 0.26], ["H", "2i", 0.4147, 0.0163, 0.9391], ["H", "2i", 0.4074, 0.5412, 0.8206], ["O", "2i", 0.1642, 0.7408, 0.5888], ["O", "2i", 0.2114, 0.4809, 0.0783], ["O", "2i", 0.2903, 0.4454, 0.7667], ["O", "2i", 0.4618, 0.3015, 0.0886], ["O", "2i", 0.4927, 0.1052, 0.346], ["N", "2i", 0.0001, 0.2295, 0.9112], ["N", "2i", 0.3713, 0.7935, 0.5833]], "relaxed_in": "r²SCAN+rVV10", "starting_structure": "a measured one from the Crystallography Open Database"}, "values": {"mean_charges_e": {"C": 0.31, "H": 0.21, "O": -0.96, "N": -0.53}, "charges_of_unlike_sites_e": {"C1": 0.03, "C2": 0.51, "C3": 0.0, "C4": 0.48, "C5": 0.0, "C6": 0.02, "C7": 1.82, "C8": 0.0, "C9": 0.01, "C10": -0.02, "C11": 0.63, "C12": 0.27, "H1": 0.55, "H2": 0.06, "H3": 0.12, "H4": 0.13, "H5": 0.14, "H6": 0.09, "H7": 0.15, "H8": 0.09, "H9": 0.12, "H10": 0.66, "O1": -0.52, "O2": -1.28, "O3": -1.23, "O4": -1.26, "O5": -0.53, "N1": -1.36, "N2": 0.3}, "mean_basin_volumes_Å3": {"C": 9.7, "H": 4.9, "O": 16.8, "N": 10.0}}, "ground_state": {"method": "r²SCAN+rVV10", "program": "our DFT code", "energy_above_hull_meV_per_atom": 320, "magnetic_order": "none"}, "notes_on_the_results": {"notes": ["The remaining notes are on the crystal's structure and ground state.", "Its volume ends 7% smaller than in the measured structure from which it began. The calculation leaves out thermal and zero-point expansion."]}, "run_times": {"this_property": ["Our DFT code, r²SCAN+rVV10 single point with Bader charges (58 atoms, 84 k-points): 50 s on 16 vCPUs (Intel Xeon)."]}}